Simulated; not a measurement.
{"formula": "PdSnS", "space_group": "Pca2_1", "property": "phonon spectrum", "method": {"name": "harmonic phonons by finite displacements in r²SCAN", "program": "The DFT code for the forces and phonopy 4.13 for the interpolation, with our own scripts for the force constants and sums", "known_error": "In our tests of r²SCAN on insulators without moments, the highest optical frequency at Γ, without any longitudinal shift, was typically 1.3% from the measured one (91 crystals) and the entropy at 298 K 1.2% (62), with nine in ten within about 6 and 4%, but one soft polar mode was 30% too low."}, "notes": ["The force constants are from frozen waves at 8 distinct wavevectors, on a superlattice that is at least 12 Å across.", "The sums over the modes are given whether or not the crystal survives to each temperature, and leave out anharmonicity and thermal expansion.", "An instability between the calculated wavevectors could be missed, as could a weak one to a uniform strain.", "The Debye temperature is that of a Debye spectrum with the same mean frequency, and can lie far from the usual one, which rests on the sound waves.", "The dispersion's lines are in the reciprocal axes of the conventional cell, and run from Γ up to the wave that doubles the primitive cell. A point with * is interpolated, which is least sure for the lowest branches, and can make a real mode imaginary. Without the LO–TO splitting, its longitudinal modes may be too low at ζ = 0, and any interpolated point is less sure.", "Wavevectors q are in the reciprocal axes of the conventional cell.", "The values leave out spin–orbit coupling."], "caution": "Some of these results are doubtful; see the notes after them.", "values": {"has_imaginary_modes": false, "highest_frequency_cm-1": 321, "optical_frequencies_at_gamma_cm-1": [85, 86, 86, 90, 96, 103, 122, 133, 135, 158, 161, 162, 166, 167, 171, 175, 175, 178, 197, 200, 203, 242, 250, 252, 252, 253, 272, 273, 274, 299, 312, 317, 318], "frequencies_at_zone_boundary_cm-1": {"q = (0, 1/2, 0)": [53, 56, 62, 68, 95, 97, 107, 111, 113, 122, 122, 124, 148, 152, 154, 156, 166, 174, 179, 189, 189, 200, 201, 208, 242, 251, 257, 259, 263, 271, 271, 274, 300, 316, 318, 319], "q = (0, 0, 1/2)": [58, 58, 62, 62, 102, 102, 104, 104, 116, 116, 116, 116, 154, 154, 159, 159, 168, 168, 184, 184, 200, 200, 203, 203, 244, 244, 252, 252, 262, 262, 276, 276, 308, 308, 318, 318], "q = (1/2, 0, 0)": [60, 60, 62, 62, 102, 102, 103, 103, 112, 112, 122, 122, 150, 150, 156, 156, 176, 176, 182, 182, 195, 195, 203, 203, 241, 241, 251, 251, 269, 269, 275, 275, 307, 307, 316, 316], "q = (1/2, 1/2, 0)": [71, 71, 86, 86, 94, 94, 103, 103, 114, 114, 121, 121, 145, 145, 160, 160, 172, 172, 185, 185, 192, 192, 205, 205, 250, 250, 257, 257, 269, 269, 275, 275, 311, 311, 319, 319], "q = (0, 1/2, 1/2)": [76, 76, 84, 84, 98, 98, 99, 99, 114, 114, 117, 117, 150, 150, 161, 161, 175, 175, 177, 177, 197, 197, 203, 203, 253, 253, 253, 253, 266, 266, 278, 278, 311, 311, 319, 319], "q = (1/2, 0, 1/2)": [82, 82, 82, 82, 92, 92, 92, 92, 118, 118, 118, 118, 156, 156, 156, 156, 176, 176, 176, 176, 202, 202, 202, 202, 254, 254, 254, 254, 271, 271, 271, 271, 314, 314, 314, 314], "q = (1/2, 1/2, 1/2)": [89, 89, 89, 89, 94, 94, 94, 94, 110, 110, 110, 110, 161, 161, 161, 161, 174, 174, 174, 174, 196, 196, 196, 196, 259, 259, 259, 259, 274, 274, 274, 274, 319, 319, 319, 319]}, "dispersion_cm-1": {"(ζ, 0, 0)": {"ζ = 0": [0, 0, 0, 85, 86, 87, 90, 96, 103, 122, 133, 135, 158, 161, 162, 166, 167, 171, 175, 175, 178, 197, 200, 203, 242, 250, 252, 252, 253, 272, 273, 274, 299, 312, 317, 318], "ζ = 1/4*": [32, 32, 65, 81, 82, 92, 96, 99, 107, 116, 128, 132, 150, 158, 158, 163, 171, 176, 179, 180, 186, 197, 201, 203, 243, 244, 249, 253, 259, 271, 274, 276, 302, 311, 317, 318], "ζ = 1/2": [60, 60, 62, 62, 102, 102, 103, 103, 112, 112, 122, 122, 150, 150, 156, 156, 176, 176, 182, 182, 195, 195, 203, 203, 241, 241, 251, 251, 269, 269, 275, 275, 307, 307, 316, 316]}, "(0, ζ, 0)": {"ζ = 0": [0, 0, 0, 85, 86, 87, 90, 96, 103, 122, 133, 135, 158, 161, 162, 166, 167, 171, 175, 175, 178, 197, 200, 203, 242, 250, 252, 252, 253, 272, 273, 274, 299, 312, 317, 318], "ζ = 1/4*": [30, 32, 66, 79, 85, 91, 97, 101, 103, 123, 128, 131, 153, 157, 158, 163, 167, 173, 175, 183, 185, 200, 203, 203, 244, 252, 252, 256, 258, 270, 272, 275, 300, 314, 318, 319], "ζ = 1/2": [53, 56, 62, 68, 95, 97, 107, 111, 113, 122, 122, 124, 148, 152, 154, 156, 166, 174, 179, 189, 189, 200, 201, 208, 242, 251, 257, 259, 263, 271, 271, 274, 300, 316, 318, 319]}, "(0, 0, ζ)": {"ζ = 0": [0, 0, 0, 85, 86, 87, 90, 96, 103, 122, 133, 135, 158, 161, 162, 166, 167, 171, 175, 175, 178, 197, 200, 203, 242, 250, 252, 252, 253, 272, 273, 274, 299, 312, 317, 318], "ζ = 1/4*": [31, 33, 66, 79, 82, 95, 95, 97, 108, 117, 126, 133, 157, 158, 159, 163, 165, 171, 181, 182, 189, 200, 200, 204, 241, 250, 251, 252, 253, 271, 274, 274, 302, 314, 314, 319], "ζ = 1/2": [58, 58, 62, 62, 102, 102, 104, 104, 116, 116, 116, 116, 154, 154, 159, 159, 168, 168, 184, 184, 200, 200, 203, 203, 244, 244, 252, 252, 262, 262, 276, 276, 308, 308, 318, 318]}}, "density_of_states": {"bin_width_cm-1": 20, "percent_of_modes": [0, 1, 2, 5, 12, 10, 4, 9, 10, 9, 6, 0, 12, 10, 0, 11, 0]}, "mean_frequency_cm-1": 184, "mean_frequency_by_element_cm-1": {"Pd": 155, "Sn": 135, "S": 261}, "debye_temperature_of_the_mean_frequency_K": 352, "widest_gap_cm-1": 33, "branch_groups": [{"branches": 24, "range_cm-1": [0, 208], "kinetic_energy_percent": {"Sn": 48, "Pd": 46}}, {"branches": 8, "range_cm-1": [241, 278], "kinetic_energy_percent": {"S": 86, "Pd": 12}}, {"branches": 4, "range_cm-1": [299, 321], "kinetic_energy_percent": {"S": 89}}], "zero_point_energy_meV_per_atom": 34.1, "vibrational_free_energy_meV_per_atom": {"50 K": 34, "100 K": 30, "200 K": 13, "298 K": -15, "600 K": -142, "1000 K": -371}, "vibrational_entropy_J_per_K_mol_atoms": {"50 K": 2.8, "100 K": 10.0, "200 K": 22.7, "298 K": 31.6, "600 K": 48.3, "1000 K": 60.9}, "isochoric_heat_capacity_J_per_K_mol_atoms": {"50 K": 6.3, "100 K": 14.6, "200 K": 21.3, "298 K": 23.1, "600 K": 24.5, "1000 K": 24.8}, "isochoric_specific_heat_at_298_K_J_per_g_K": 0.27, "mean_on_site_force_constant_N_per_m": {"Pd": 169, "Sn": 150, "S": 135}, "rms_displacement_along_one_axis_at_298_K_Å": {"Pd": 0.071, "Sn": 0.078, "S": 0.078}, "rms_displacement_along_one_axis_at_0_K_Å": {"Pd": 0.035, "Sn": 0.036, "S": 0.048}, "rms_displacement_by_axis_at_298_K_Å": {"Pd": {"a": 0.071, "b": 0.07, "c": 0.073}, "Sn": {"a": 0.077, "b": 0.079, "c": 0.078}, "S": {"a": 0.077, "b": 0.078, "c": 0.078}}}, "structure": {"cell": {"a": 6.181, "b": 6.186, "c": 6.15}, "sites": [["Pd", "4a", 0.0062, 0.2346, 0], ["Sn", "4a", 0.1128, 0.6354, 0.1096], ["S", "4a", 0.1228, 0.1299, 0.3764]], "relaxed_in": "r²SCAN", "starting_structure": "a calculated one from the Open Quantum Materials Database"}, "ground_state": {"method": "r²SCAN", "program": "dft", "energy_above_hull_meV_per_atom": 0, "magnetic_order": "none"}, "notes_on_the_results": {"notes": ["With so small a gap the electrons are smeared by 0.15 eV, as a metal's are, which can put some of them across it.", "The band gap in r²SCAN is too small for Born charges, so the LO–TO splitting is left out near Γ, and the top of each band of modes may be too low. So may the highest frequency, and any gap between the bands may be too wide or not be real.", "The zone's boundary is listed only where a wave doubles the cell. The softest mode there has 61% of its kinetic energy on Sn and 32% on Pd, and moves the atoms mostly along c. Sn moves furthest.", "The remaining notes are on the crystal's structure and ground state.", "In r²SCAN, a gap as narrow as this crystal's is often half the real one, or less."]}, "run_times": {"this_property": ["r²SCAN single point (12 atoms, 256 k-points): 30 s on 4 vCPUs (AMD EPYC).", "r²SCAN single point, 81 runs: from 15 s (12 atoms, 256 k-points) to 2.1 min (24 atoms, 128 k-points) on 16 vCPUs, summing to 60 min.", "phonopy, phonon spectrum and thermal properties from given force constants (12 atoms): 2 s on 4 vCPUs (AMD EPYC).", "phonopy, phonon density of states from given force constants (12 atoms): 2 s on 4 vCPUs (AMD EPYC).", "phonopy, phonon dispersion from given force constants (12 atoms): 2 s on 4 vCPUs (AMD EPYC).", "Together these used 16 vCPU-hours."]}}